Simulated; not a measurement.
{"formula": "Tl2ScInF6", "space_group": "R-3", "property": "orbital make-up of the electronic states", "method": {"name": "r²SCAN, with Löwdin's projections of the states", "program": "our DFT code", "known_error": "In our tests on 61 crystals, our DFT code and VASP agreed within 0.05 eV on a centre and 1 point on a share nine times in ten, but another choice of orbitals often changes a share by 10 to 60% of itself, and typically moves a centre by 0.1 eV, or by 0.3 for an early metal's d and 0.7 for a metal's p."}, "notes": ["Our DFT code projects the states on free atoms' orbitals, made orthogonal by Löwdin's method, and our own script averages over energy, so counts and shares are approximate.", "A shell's centre is the mean energy of the middle 80% of its filled states, over all its element's atoms, and its marks are the means around their 10% and 90% points. Its count includes its share of the bonds, so a formally empty shell has one too.", "What a shell has below the lowest energy that is counted, as in the 2s bands of N, O and F, is left out, so its count can be short.", "Energies are from the valence-band top, and states are counted down to −12 eV, or −17 for Tl 6s and In 5s. A shell may have gaps between its marks, so its centre is a mean and needn't be a level. Weight in a distant band can pull a mark far out, and the centre too.", "The shares of the highest filled and the lowest empty state are means over any states that are degenerate with them. Those within 0.3 eV can differ, since a flatter band nearby can outweigh that state.", "The rest of the states lies in shells that aren't named, such as most elements' outer s, or in no orbital, as between the atoms. Most metals' empty p shells aren't projected on, so their neighbours' counts and shares take in part of that weight.", "The d shell of Sc is wide enough to take in part of the neighbours' states, so its weight in the filled states can be too high.", "These states are calculated without spin–orbit coupling, which would split In 5p and Tl 6p.", "The remaining notes are on the crystal's structure and ground state.", "The gap of a halide in r²SCAN is typically 25 to 35% too narrow, by our tests.", "With spin–orbit coupling a gap in r²SCAN is usually too narrow, so it needn't be nearer the real one than the gap without."], "values": {"filled_shells": {"Tl 6s": {"electrons_per_atom": 1.8, "centre_eV": -3.59, "lower_mark_eV": -5.8, "upper_mark_eV": -2.0}, "Tl 6p": {"electrons_per_atom": 0.5, "centre_eV": -4.0, "lower_mark_eV": -5.4, "upper_mark_eV": -0.9}, "Sc 3d": {"electrons_per_atom": 1.0, "centre_eV": -4.87, "lower_mark_eV": -5.7, "upper_mark_eV": -3.3}, "In 5s": {"electrons_per_atom": 1.7, "centre_eV": -1.5, "lower_mark_eV": -5.6, "upper_mark_eV": -0.2}, "In 5p": {"electrons_per_atom": 0.5, "centre_eV": -4.66, "lower_mark_eV": -5.8, "upper_mark_eV": -2.7}, "F 2p": {"electrons_per_atom": 5.6, "centre_eV": -4.13, "lower_mark_eV": -5.3, "upper_mark_eV": -3.1}}, "shares_within_0.3_eV_of_the_valence_band_top_percent": {"In 5s": 62, "F 2p": 23, "Tl 6s": 8, "Tl 6p": 4, "Sc 3d": 1, "the rest": 2}, "shares_within_0.3_eV_of_the_conduction_band_bottom_percent": {"Tl 6p": 51, "In 5p": 29, "F 2p": 6, "Tl 6s": 4, "Sc 3d": 2, "the rest": 8}, "shares_of_the_highest_filled_state_percent": {"In 5s": 65, "F 2p": 21, "Tl 6s": 12, "the rest": 2}, "shares_of_the_lowest_empty_state_percent": {"Tl 6p": 55, "In 5p": 27, "F 2p": 5, "Tl 6s": 2, "Sc 3d": 1, "the rest": 10}}, "structure": {"cell": {"a": 6.652, "c": 14.488}, "sites": [["Tl", "6c", 0, 0, 0.2462], ["Sc", "3a", 0, 0, 0], ["In", "3b", 0, 0, 0.5], ["F", "18f", 0.0463, 0.2646, 0.0829]], "relaxed_in": "r²SCAN", "starting_structure": "a calculated one from the Alexandria database"}, "ground_state": {"method": "r²SCAN", "program": "our DFT code", "energy_above_hull_meV_per_atom": 53, "magnetic_order": "none"}, "run_times": {"this_property": ["Our DFT code, r²SCAN single point with density of states (10 atoms, 5×5×5 k-mesh, 11×11×11 k-mesh for the density of states): 18 s on 16 vCPUs (Intel Xeon)."]}}